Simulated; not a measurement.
{"step": "SiH2I2* → SiH2I* + I*", "covered_by": "iPr-dad*, 1 in the cell, or 0.7 a nm²", "abbreviations": {"iPr-dad": "1,4-diisopropyl-1,4-diazabutadiene, C8H16N2"}, "face": "CoSi₂(111)", "about": "Part of a network of reactions for the thermal atomic layer deposition of CoSi2 on itself. The slab was cut from the crystal at rev-vdW-DF2's lattice (a = 5.349 Å), and is 10.7 Å thick, with its lowest 50% of atoms held and Si outermost. In rev-vdW-DF2 it had the lowest surface energy of 18 endings of 9 low-index faces that aren't polar, each in its smallest cell, at chemical potentials midway between those of the film's equilibria with its two neighbouring solids. In rev-vdW-DF2's tests of this slab with Cl, CO and an adatom, a finer k-mesh than the energies' moved an energy of adsorption by up to 0.02 eV (1.6%), a wider cell (where the site was the same) by 0.01 eV (1.2%), and more held layers by 0.09 eV (7.5%), where the percentages are of those energies' mean size.", "method": "Plane-wave PAW DFT in our DFT code. rev-vdW-DF2 made the structures and vibrations, from starts that learned potentials proposed, and r²SCAN+rVV10, optB88-vdW and RPBE are single points on those structures. optB88-vdW is close kin to rev-vdW-DF2, so their agreement shows little. RPBE has no dispersion, so it binds large fragments too weakly, to the slab and to each other. A star marks what is adsorbed. Energies are electronic, with no zero-point energy unless they say so. PET-MAD ran with D3 dispersion. The slab is Co48Si96, with its lowest 72 atoms held, in a cell of 1.49 nm² by 27.5 Å, with a dipole correction. Its k-mesh is 2×2 shifted for structures and 3×3 shifted for energies, which are extrapolated from a Gaussian smearing of 0.2 eV. Each energy had a search for lower electronic states. rev-vdW-DF2's also tested for a magnet, and the other methods have spin only where it found one. In a bond or a structure the slab's atoms are marked (s) and the layer's (l), and z is from the slab's highest atom under the layer alone. Atoms count as bonded within 1.22 times the sum of their covalent radii plus 0.1 Å, and hollows of different stacking aren't told apart. Wavenumbers are with the slab held still, so by the reduced mass the stretch of a bond to one of its atoms is too low, by up to about half where that atom is much the lighter. The layer is held still too, so the stretch of a heavy atom's bond to one of its light atoms can be several times too low. The layer's copies are spectators, and whatever the equation names is added to them. Every structure has that same count, which stay whole on the slab but are arranged anew, and its energy is taken against the layer alone, as its own search arranged it, which needn't be the lowest way. What is added can squeeze the spectators into the rest of a small cell, which can cost more than on a wide face at this coverage. Only a metal atom that is added, bare or in a complex, may bond to spectators, and not if one of its ligands is their like. Any other bond to one counts as another species, and so as another step. Whether such a layer would form, or last at a process's temperature, isn't tested here. Each reactant and product is at its lowest found, in a cell of its own with the whole layer. But SiH2I2* was sought by landing the free molecule, so a lower form may lie behind a barrier. A path may pass through such a form, and the values still count from the given one.", "the_layer_alone_in_rev-vdW-DF2": {"copies_by_their_bonds": {"N to 1 Co and 1 Si (×2)": 1}}, "search": "The learned potential PET-MAD began 18 scans and 40 guesses with the bonds half made, tried tops in 112 further arrangements of the spectators, and refined the lowest. DFT tried 3 of its lowest paths, and a lower one may exist. Moves between sites, of the spectators too, are taken to be faster than the step.", "known_errors": ["Against 15 barriers of small molecules on Ru, Rh, Ir and NiAl, derived from measurements (three are those of functionals that match molecular beams, one of them RPBE), the mean absolute error was 0.41 eV (46% of the mean size) in rev-vdW-DF2, 0.50 (55%) in r²SCAN+rVV10, 0.35 (39%) in optB88-vdW and 0.16 (18%) in RPBE. On average rev-vdW-DF2 put the 7 from the gas 0.56 eV (77%) too low, the 5 splittings on the surface 0.29 eV (31%) too low and the 3 recombinations 0.28 eV (22%) too high. In rev-vdW-DF2, 29 differences between them of over 0.2 eV (0.87 on average) were 58% off, and 86% had the right sign. So rev-vdW-DF2 missed our pass mark (0.2 eV and 25%, with differences under 50% off and 85% right in sign). RPBE met it. Trends between faces are barely tested. No measured case had a halogen, a precursor or a large ligand, or was on Mo or a silicide.", "That check is of clean faces. Among spectators only two values were checked, water's binding among O on Ru and CO's barrier to burning among O on Rh (with 0.44 of a layer, against the measured 0.5), and the mean absolute error was 0.18 eV (20% of the mean size) in rev-vdW-DF2, 0.33 (37%) in r²SCAN+rVV10, 0.18 (21%) in optB88-vdW and 0.27 (30%) in RPBE. These are too few for a pass.", "A lower arrangement may exist. A fragment that is no step's reactant has seldom had such a start.", "Of 161 random states and tops on covered faces, a search twice as long from another seed found one lower by over 0.1 eV for 29 (18%), by 1.12 eV at most, and only a higher one for 25. It found one for 1 of the 2 that had none.", "In 14 random cases with no spin in the narrower cells, VASP's r²SCAN+rVV10 gave the saddles' heights over their two ends within 0.008 eV of this program's on average (1.0% of their mean size), and 0.04 eV at worst."], "outcome": "The top is a saddle that was converged on DFT's forces, with a negative curvature along its mode. DFT relaxations from its two sides gave the structures before and after it. Those could stop at 0.05 eV/Å, so either may be a shelf and no true minimum. It's the highest point of a path of several stages, not all of which DFT followed. ", "top_above_the_reactants_eV": {"covered": {"rev-vdW-DF2": 0.6, "r²SCAN+rVV10": 0.73, "optB88-vdW": 0.61, "RPBE": 0.81, "range": "0.21 eV, 31% of their mean size (0.13 eV without RPBE)"}, "clean": {"rev-vdW-DF2": 0.34, "r²SCAN+rVV10": 0.24, "optB88-vdW": 0.46, "RPBE": 0.57}}, "top_above_the_free_molecule_eV": {"covered": {"rev-vdW-DF2": -0.06, "r²SCAN+rVV10": 0.07, "optB88-vdW": -0.2, "RPBE": 1.07, "range": "1.27 eV, 363% of their mean size (0.27 eV without RPBE)", "signs": "differ"}, "clean": {"rev-vdW-DF2": -0.19, "r²SCAN+rVV10": -0.29, "optB88-vdW": -0.17, "RPBE": 0.8}}, "top_above_the_products_eV": {"covered": {"rev-vdW-DF2": 2.08, "r²SCAN+rVV10": 2.49, "optB88-vdW": 1.9, "RPBE": 1.95, "range": "0.59 eV, 28% of their mean size (0.59 eV without RPBE)"}, "clean": {"rev-vdW-DF2": 1.67, "r²SCAN+rVV10": 1.81, "optB88-vdW": 1.61, "RPBE": 1.6}}, "reaction_energy_eV": {"covered": {"rev-vdW-DF2": -1.48, "r²SCAN+rVV10": -1.77, "optB88-vdW": -1.29, "RPBE": -1.14, "range": "0.63 eV, 44% of their mean size (0.48 eV without RPBE)", "signs": "agree"}, "clean": {"rev-vdW-DF2": -1.33, "r²SCAN+rVV10": -1.57, "optB88-vdW": -1.15, "RPBE": -1.03}}, "rise_of_the_top_from_the_clean_face_eV": {"rev-vdW-DF2": 0.13, "r²SCAN+rVV10": 0.36, "optB88-vdW": -0.03, "RPBE": 0.27, "range": "0.39 eV, 197% of their mean size (0.39 eV without RPBE)", "signs": "too near zero to tell"}, "rates": {"about": "By transition-state theory, at kT/h over the highest in free energy of the top and the two sides, with no tunnelling, diffusion or count of equivalent paths. Where two fragments meet, a constant is per site, and is to be multiplied by both coverages. The adsorbate's atoms vibrate harmonically on a rigid slab, with imaginary modes and those under 50 cm⁻¹ raised to that, which understates the entropy of what is loosely bound. They leave out the layer's own vibrations and the entropy of its arrangements.", "°C": [200, 300, 400], "forward": {"rev-vdW-DF2_zero_point_change_to_the_top_eV": -0.04, "rev-vdW-DF2_prefactor_over_the_top_at_300_°C_per_s": "2.3e+12", "log10_rate_constant_per_s": {"rev-vdW-DF2": [6.4, 7.4, 8.2], "r²SCAN+rVV10": [5.0, 6.3, 7.2], "optB88-vdW": [6.3, 7.3, 8.1], "RPBE": [4.2, 5.6, 6.6], "range": [2.2, 1.8, 1.6], "range_without_RPBE": [1.4, 1.1, 1.0]}}, "backward": {"rev-vdW-DF2_zero_point_change_to_the_top_eV": -0.02, "rev-vdW-DF2_prefactor_over_the_top_at_300_°C_per_s": "4.2e+12", "log10_rate_constant_per_s": {"rev-vdW-DF2": [-9.3, -5.4, -2.7], "r²SCAN+rVV10": [-13.7, -9.1, -5.9], "optB88-vdW": [-7.4, -3.9, -1.4], "RPBE": [-7.9, -4.3, -1.8], "range": [6.3, 5.2, 4.5], "range_without_RPBE": [6.3, 5.2, 4.5]}}, "from_the_gas": {"about": "Of an ideal gas that is trapped at every collision, and then either leaves or takes this step, on 15 sites a nm². It assumes a free way to where the path begins, which may be a ready hole in the layer, so the real chance may be orders of magnitude lower.", "collisions_per_site_and_s_at_10_Pa": [4800.0, 4400.0, 4000.0], "log10_chance_per_collision_if_the_way_in_is_free": {"rev-vdW-DF2": [-4.0, -3.9, -3.9], "r²SCAN+rVV10": [-5.4, -5.1, -4.9], "optB88-vdW": [-2.5, -2.7, -2.9], "RPBE": [-16.0, -13.9, -12.4], "range": [13.5, 11.2, 9.5], "range_without_RPBE": [2.9, 2.4, 2.0]}}}, "in_rev-vdW-DF2": {"apart": {"SiH2I2*": "it lies clear of the slab", "I*": "I to 1 Co and 1 Si", "SiH2I*": "Si to 1 Co and 2 Si"}, "along_the_path": {"before": {"eV_against_the_top_on_the_structures_mesh": -0.47, "parting_Si2–I5_Å": 2.46, "bonded": "it lies clear of the slab"}, "top": {"eV_against_the_top_on_the_structures_mesh": 0.0, "parting_Si2–I5_Å": 2.64, "bonded": "Si to 1 Si; I to 1 Si"}, "after": {"eV_against_the_top_on_the_structures_mesh": -1.27, "parting_Si2–I5_Å": 3.35, "bonded": "Si to 1 Si; I to 1 Co and 1 Si"}}, "at_the_top": {"bonds_to_the_slab_Å": {"Si2–Si(s)": [2.75], "I5–Si(s)": [3.09]}, "own_bonds_Å": {"I1–Si2": 2.54, "Si2–H3": 1.5, "Si2–H4": 1.52, "Si2–I5": 2.64}, "bader_charge_e": -0.23, "bader_charges_e": {"I1": -0.45, "Si2": 1.83, "H3": -0.64, "H4": -0.6, "I5": -0.37}, "work_function_eV": {"the_layer_alone": 4.18, "with_it": 4.59}, "wavenumbers_cm-1": "90i 18 25 33 52 68 85 211 273 460 504 782 926 1900 2066", "to_the_nearest_spectators_Å": ["I5–H(l) 2.93"], "structure_Å": "I1 0.00 0.00 3.13; Si2 -1.52 -1.94 2.52; H3 -2.07 -2.07 3.91; H4 -2.77 -1.63 1.71; I5 -0.78 -4.46 2.75; Si(s) -0.43 -1.81 0.00; Si(s) -0.43 -5.60 -0.10; H(l) 1.25 -6.52 3.19"}}, "notes": ["Some of the clean face's values are from a cell of another width.", "In RPBE the reactant lies above the free molecule at this structure, so barriers and rates from that state mean little there."], "run_times": ["a search for a fragment's layers with the learned potential PET-MAD (274 atoms): 5,647 s on 16 vCPUs (AMD EPYC).", "anneals by molecular dynamics, and relaxations with a learned potential, and not DFT (170 atoms): 119 s on one shared H100.", "relaxations with a learned potential, and not DFT (170 atoms): 2 s on one shared H100.", "rev-vdW-DF2 relaxation of a slab in our DFT code, 5 runs (170 atoms): 358 to 687 s each on 16 vCPUs (AMD EPYC).", "rev-vdW-DF2 single point on a slab in our DFT code, with a search for lower electronic states, 4 runs (170 to 175 atoms): 102 to 1,217 s each on 16 vCPUs (AMD EPYC, Intel Xeon).", "a search for a fragment's poses with the learned potential PET-MAD (149 atoms): 952 s on 16 vCPUs (AMD EPYC).", "a search for a step's saddles with the learned potential PET-MAD, 2 runs (149 to 175 atoms): 2,998 to 6,511 s each on 16 vCPUs (AMD EPYC, Intel Xeon).", "a search for a fragment's poses among spectators with the learned potential PET-MAD (175 atoms): 620 s on 16 vCPUs (Intel Xeon).", "rev-vdW-DF2 search for a saddle and its ends in our DFT code, with the learned potential PET-MAD choosing the steps (175 atoms): 1,627 s on 16 vCPUs (AMD EPYC).", "r²SCAN+rVV10 single point on a slab in our DFT code, with a search for lower electronic states, 2 runs (170 to 175 atoms): 453 to 730 s each on 16 vCPUs (Intel Xeon).", "optB88-vdW single point on a slab in our DFT code, with a search for lower electronic states, 2 runs (170 to 175 atoms): 130 to 140 s each on 16 vCPUs (AMD EPYC, Intel Xeon).", "RPBE single point on a slab in our DFT code, with a search for lower electronic states, 2 runs (170 to 175 atoms): 61 to 170 s each on 16 vCPUs (AMD EPYC, Intel Xeon).", "rev-vdW-DF2 force constants of an adsorbate by finite differences in our DFT code (175 atoms): 708 s on 16 vCPUs (AMD EPYC)."]}